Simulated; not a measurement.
{"formula": "Ca8In", "space_group": "I4/mmm", "property": "relaxed structure and formation energy", "method": {"name": "r²SCAN", "program": "dft", "known_error": "On alloys and other crystals with few anions or none in our tests, it missed measured formation enthalpies by 0.05 eV per atom and volumes by 1.5% on average. Its competing phases and elements may have used any of our builds. Put on one zero, their energies agreed within 0.13 meV per atom in nine of ten, but about one magnetic run in fifty ended in another state."}, "notes": ["A learned potential took the relaxation's first steps, and DFT finished it. No distortion of lower symmetry was looked for, except any that an order of spins or orbitals brings, so the crystal may be unstable against one.", "The hull is built from a list of measured and predicted phases of these elements, in the same method. Most of those were relaxed by a learned potential and then loosely by DFT, which in a few left the potential's cell as it was.", "The states at the Fermi level are averaged over about 0.1 eV.", "A label such as Ca1 counts that element's sites, in the structure's order.", "The formation energy is relative to fcc Ca and tetragonal In.", "Our list of phases has no other structure of this formula, so none was compared."], "values": {"formation_energy_eV_per_atom": -0.113, "energy_above_hull_meV_per_atom": 59, "cohesive_energy_eV_per_atom": 2.23, "band_gap_eV": 0.0, "states_at_fermi_level_per_eV_per_atom": 0.69, "unenhanced_sommerfeld_coefficient_mJ_per_K2_per_mol_of_atoms": 1.62, "density_g_per_cm3": 2.1, "volume_Å3_per_atom": 38.18, "magnetic_order": "none", "dimensions_of_bonding": 3, "is_polar": false, "nearest_neighbours_Å": {"Ca–Ca": 3.51, "Ca–In": 3.64}, "neighbours": {"Ca1": "10 Ca at 3.51 to 4.04 Å and 2 In at 3.67 Å [cuboctahedron]", "Ca2": "1 In at 3.64 Å and 11 Ca at 3.73 to 4.01 Å [cuboctahedron]", "In": "12 Ca (4 at 3.64 and 8 at 3.67 Å) [cuboctahedron]"}, "lowest_mixture_of_other_formulas": [{"formula": "Ca", "share_of_atoms": 0.593}, {"formula": "Ca8In3", "space_group": "P-1", "share_of_atoms": 0.407, "formation_energy_eV_per_atom": -0.423, "structure_is_from": "the Materials Project"}], "energy_above_that_mixture_meV_per_atom": 59}, "structure": {"cell": {"a": 11.292, "c": 5.39}, "sites": [["Ca", "8h", 0.3444, 0.3444, 0], ["Ca", "8i", 0.3225, 0, 0], ["In", "2a", 0, 0, 0]], "relaxed_in": "r²SCAN", "before_relaxation": {"source": "a calculated one from the Alexandria database", "space_group": "I4/mmm", "cell": {"a": 11.235, "c": 5.372}, "sites": [["Ca", "8h", 0.3435, 0.3435, 0], ["Ca", "8i", 0.3233, 0, 0], ["In", "2a", 0, 0, 0]]}}, "notes_on_the_results": {"notes": ["The relaxed crystal is itself among the listed phases, one from Alexandria.", "No moments survive from a start with parallel spins. The first, coarse run had moments, which died in the relaxation."]}, "run_times": {"relaxation_and_ground_state": ["The learned potential PET-MAD, first guess at the structure, which DFT may not use (9 atoms): 13 s on 4 vCPUs (Intel Xeon).", "r²SCAN single point, 3 runs (9 atoms): from 7 s (160 k-points, light settings) to 24 s (24 k-points, spin-polarised) on 4 vCPUs, summing to 49 s.", "r²SCAN relaxation, 3 runs (9 atoms): from 7 s (320 k-points, 4 steps) to 26 s (160 k-points, spin-polarised, 7 steps) on 16 vCPUs (AMD EPYC), summing to 53 s.", "r²SCAN single point with band energies (9 atoms, 160 k-points, bands at 82 k-points): 8 s on 16 vCPUs (AMD EPYC).", "Together these used 20 vCPU-minutes."]}}